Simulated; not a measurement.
{"formula": "UNi4Al", "space_group": "F-43m", "property": "magnetic ground state among collinear orders", "method": {"name": "r²SCAN", "program": "dft", "known_error": "On compounds of Ce, Yb and the actinides in our tests, it told rightly whether a magnet has a net moment or is an antiferromagnet in 29 of 41, and gave moments to 30 of 43 that have no magnetic order."}, "notes": ["The moments are spins alone, and a site's is that within a sphere whose radius is about 0.4 of its atom's shortest bond.", "The values with spin–orbit coupling rest on a further run, with no atom moved and the spins started along c. All the others leave it out.", "Moments that are too large can reverse the polarisation's sign, as they do in iron.", "A partly filled 5f shell has several states in r²SCAN, and a calculation can end in one that is up to 0.1 eV per atom above the lowest, with another gap and another ranking of the magnetic orders. In our tests, r²SCAN's volumes for metals with moments on uranium ran from 4% too small to 7% too large.", "The moments on uranium are the spins alone, without the orbital moment, which opposes the spin and is usually as large or larger. The real moments on uranium, and their order, may be quite different, and in many such metals they vanish.", "In our tests r²SCAN made most magnetic metals' net moments too large, a few by over half. A weak moment can be several times too large, and even a large one may not be real.", "DFT can miss strong correlation in the 5f bands of uranium, so the real states at the Fermi level may be quite different."], "caution": "Some of these results are doubtful; see the notes after them.", "values": {"magnetic_order": "ferrimagnetic", "kind_of_order_is_decided_in_this_method": true, "net_moment_μB_per_formula_unit": 0.51, "magnetisation_T": 0.074, "site_moments_μB": {"U": 1.39, "Ni": -0.31}, "spin_polarisation_at_fermi_level_percent": -2, "with_spin_orbit": {"sizes_of_spin_moments_μB": {"U": 1.17, "Ni": 0.3}, "net_spin_moment_μB_per_formula_unit": 0.26}, "without_it_on_the_same_k_points": {"sizes_of_spin_moments_μB": {"U": 1.37, "Ni": 0.33}, "net_spin_moment_μB_per_formula_unit": 0.36}, "list_of_orders": [{"order": "parallel spins on U with Ni opposed", "energy_meV_per_magnetic_atom": 0}, {"order": "spins opposed in 1/4 of the U–U pairs at 4.84 Å and half at 6.85 Å", "energy_meV_per_magnetic_atom": 18.4}, {"order": "spins opposed in half of the U–U pairs at 4.84 Å and all at 6.85 Å", "energy_meV_per_magnetic_atom": 18.6}, {"order": "spins opposed in 2/3 of the U–U pairs at 4.84 Å and 1/3 at 6.85 Å", "energy_meV_per_magnetic_atom": 28}]}, "structure": {"cell": {"a": 6.848}, "sites": [["U", "4a", 0, 0, 0], ["Ni", "16e", 0.6233, 0.6233, 0.6233], ["Al", "4c", 0.25, 0.25, 0.25]], "relaxed_in": "r²SCAN", "starting_structure": "a calculated one from the Materials Project"}, "ground_state": {"method": "r²SCAN", "program": "dft", "energy_above_hull_meV_per_atom": 57}, "notes_on_the_results": {"notes": ["By their coarse meshes of k-points, the list's energies can be several meV off.", "The polarisation is averaged over about 0.1 eV, and is negative since it favours the minority spin.", "This is the lowest state found from seven collinear starts. The list's distances and energies, per U, are from rougher runs with fewer k-points, on the structure relaxed from parallel spins. With the two compared states relaxed and with the full k-points, the best other state whose large spins aren't parallel lies 15.0 meV per U higher. The list leaves out further states, from +30 up.", "Spin–orbit coupling takes the ground state's density of states at the Fermi level from 0.53 to 0.74 per eV per atom. So large a change may come from a sharp peak, and is then unreliable."]}}